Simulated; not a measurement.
{"formula": "Fr3Ag3As2", "space_group": "R-3m", "property": "spin–orbit splittings at the band edges", "method": {"name": "r²SCAN with spin–orbit coupling", "program": "dft", "known_error": "In our tests on 11 semiconductors with no atom heavier than tellurium, r²SCAN's split-off energies were typically 5% under the measured ones (in Carrier and Wei, arXiv:cond-mat/0403409), while its gaps are usually too narrow, and its spin splittings have had only one test against measurement (Sakano et al., arXiv:1205.3005)."}, "notes": ["The bands, and so the gap, were made self-consistent with spin–orbit coupling, with no atom moved.", "The crystal has an inversion, which with time reversal keeps every level twofold, so no band's spins are split.", "Coordinates of k are in the reciprocal axes of the conventional cell.", "The remaining notes are on the crystal's structure and ground state.", "Nearly all the compounds of Fr from which the hull is built are copies of like elements' compounds, so a missing competing phase is likelier than usual.", "The gap in r²SCAN+rVV10 is typically 20 to 30% too narrow, by our tests."], "values": {"r²SCAN_gap_without_the_coupling_eV": 1.68, "r²SCAN_gap_with_the_coupling_eV": 1.65, "valence_top_at": "near k = (0.19, 0.41, 1)", "conduction_bottom_at": "zone-boundary point k = (0, 0, 1.5)", "valence_spin_splitting_meV": 0, "valence_spin_splitting_coefficient_α_eV_Å": 0, "conduction_spin_splitting_meV": 0, "conduction_spin_splitting_coefficient_α_eV_Å": 0}, "structure": {"cell": {"a": 6.483, "c": 22.163}, "sites": [["Fr", "3a", 0, 0, 0], ["Fr", "6c", 0, 0, 0.4091], ["Ag", "9d", 0.5, 0, 0.5], ["As", "6c", 0, 0, 0.2439]], "relaxed_in": "r²SCAN+rVV10", "starting_structure": "a guess, made by putting other elements into another crystal's structure, with its cell estimated from like compounds, by learned potentials and a fit to DFT's volumes"}, "ground_state": {"method": "r²SCAN+rVV10", "program": "dft", "energy_above_hull_meV_per_atom": 0, "magnetic_order": "none"}, "notes_on_the_results": {"notes": ["Without the coupling, neither edge is a threefold level that lies clear of the other bands, so no split-off energy is given."]}, "run_times": {"this_property": ["r²SCAN single point, 2 runs (8 atoms): 15 s (36 k-points) and 29 s (196 k-points) on 4 vCPUs (Intel Xeon).", "r²SCAN single point with band energies, 2 runs (8 atoms, 36 k-points): 24 s (bands at 23 k-points) and 26 s (bands at 29 k-points) on 4 vCPUs (Intel Xeon).", "r²SCAN+SOC single point with band energies (8 atoms, 36 k-points, with a search for the band edges over many further k-points): 2.6 min on 16 vCPUs (Intel Xeon).", "Together these used 48 vCPU-minutes."]}}